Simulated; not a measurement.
{"formula": "ScNi3", "space_group": "R-3m", "property": "orbital make-up of the electronic states", "method": {"name": "r²SCAN, with Löwdin's projections of the states", "program": "our DFT code", "known_error": "In our tests on 61 crystals, our DFT code and VASP agreed within 0.05 eV on a centre and 1 point on a share nine times in ten, but another choice of orbitals often changes a share by 10 to 60% of itself, and typically moves a centre by 0.1 eV, or by 0.3 for an early metal's d and 0.7 for a metal's p."}, "notes": ["Our DFT code projects the states on free atoms' orbitals, made orthogonal by Löwdin's method, and our own script averages over energy, so counts and shares are approximate.", "A shell's centre is the mean energy of the middle 80% of its filled states, over all its element's atoms, and its marks are the means around their 10% and 90% points. Its count includes its share of the bonds, so a formally empty shell has one too.", "Energies are from the Fermi level, and states are counted down to −12 eV, or −17 for Sc 3d. A shell may have gaps between its marks, so its centre is a mean and needn't be a level. Weight in a distant band can pull a mark far out, and the centre too.", "Densities of states are of both spins, and are converged to about 5%, except beside narrow peaks and in dips. Those at the Fermi level are averaged over about 0.1 eV, so beside a steep edge they take in its tail.", "The rest of the states lies in shells that aren't named, such as most elements' outer s, or in no orbital, as between the atoms. Most metals' empty p shells aren't projected on, so their neighbours' counts and shares take in part of that weight.", "The d shell of Sc is wide enough to take in part of the neighbours' states, so its weight in the filled states and at the Fermi level can be too high."], "caution": "The crystal's structure or ground state is in some doubt; see the notes after the results.", "structure": {"cell": {"a": 4.773, "c": 23.52}, "sites": [["Sc", "3a", 0, 0, 0], ["Sc", "6c", 0, 0, 0.1393], ["Ni", "3b", 0, 0, 0.5], ["Ni", "6c", 0, 0, 0.3337], ["Ni", "18h", 0.1651, 0.8349, 0.25]], "relaxed_in": "r²SCAN", "starting_structure": "a calculated one from the Alexandria database"}, "values": {"filled_shells": {"Sc 3d": {"electrons_per_atom": 1.9, "centre_eV": -2.45, "lower_mark_eV": -4.5, "upper_mark_eV": -0.6}, "Ni 3d": {"electrons_per_atom": 8.9, "centre_eV": -2.13, "lower_mark_eV": -3.7, "upper_mark_eV": -0.7}}, "states_at_the_fermi_level_per_eV_per_atom": 0.81, "mean_states_per_eV_per_atom_in_ranges_from_the_fermi_level": {"−1.5 to 0 eV": 1.67, "−0.3 to 0 eV": 0.81, "0 to 0.3 eV": 0.82, "0 to 1.5 eV": 0.79}, "shares_at_the_fermi_level_percent": {"Ni 3d": 69, "Sc 3d": 15, "the rest": 16}, "states_at_the_fermi_level_per_eV_per_atom_of_its_element": {"Sc 3d": 0.49, "Ni 3d": 0.74}}, "ground_state": {"method": "r²SCAN", "program": "our DFT code", "energy_above_hull_meV_per_atom": 0, "magnetic_order": "ferromagnetic"}, "notes_on_the_results": {"notes": ["Within 1.5 eV of the Fermi level the density of states, per eV and atom and averaged over about 0.1 eV, is highest (2.74) at −1.10 eV. Within 1.5 eV of the Fermi level it is lowest (0.50) at +0.45 eV.", "The remaining notes are on the crystal's structure and ground state.", "Learned potentials relaxed some other structures of this formula and put them higher, and DFT didn't calculate them, so one may still be lower.", "DFT often gives a metal weak moments that the real one lacks, so this one's may not be real."]}, "run_times": {"this_property": ["Our DFT code, r²SCAN single point with density of states (12 atoms, 9×9×9 k-mesh, 16×16×16 k-mesh for the density of states, spin-polarised): 93 s on 16 vCPUs (AMD EPYC)."]}}